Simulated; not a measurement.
{"material": "amorphous Ta₀.₈Mg₀.₂O₂.₂ on Si", "family": "amorphous insulators on silicon, germanium and other cubic channels", "design": {"channel": "Si", "host": "Ta", "guest": "Mg", "share": 0.2, "nitrogen": 0}, "what": "one periodic stack of amorphous Ta₀.₈Mg₀.₂O₂.₂ and Si(001), with two interfaces", "formula": "Mg7Ta28O93Si88", "method": "A stack is periodic, with two abrupt interfaces on Si(001), and has no native oxide, interlayer, hydrogen or fixed charge. The insulator has just enough extra anions to take the electrons of the faces' cut bonds. The insulator was melted and quenched between the faces by the learned potential PET-MAD, with every mass set to 25 u, under restraints that keep the channel whole, its back bonds free of anions, the anions apart and the film unpolarised. Then r²SCAN relaxed it for up to about eight steps at one k-point, with the channel's inner planes held, and lined up the two sides by the potentials at their atoms. The insulator's edges are medians over 6 cells of the glass alone, which PET-MAD quenched and r²SCAN relaxed. They are from PBE0 with 1/ε∞ of exact exchange, in one snapshot of PET-MAD's zero-point and 300 K vibrations. The channel's edges are HSE06's at r²SCAN's lattice, with the valence edge raised as spin–orbit coupling raises r²SCAN's. The code is our DFT code, but for the channel's lattice and spin–orbit shift and the glass's ε∞, which are VASP's.", "check_against_measurements": {"summary": "This method failed its check, against internal photoemission from one group on 12 channels and photoemission from seven groups on silicon. Between channels, a change in the insulator's conduction edge over the channel's valence edge was 0.68 eV off (root mean square), where 0.5 was allowed and predicting no change gives 0.70. A change of insulator was 0.69 eV off for electrons, against 0.64, and 0.87 for holes, against 0.92. Without silica, both were about twice as far off as predicting no change. Against internal photoemission, the conduction edges of insulators other than silica lay 0.5 eV too low on silicon, on average, and 0.5 eV too high on germanium. Barriers for holes were 0.7 eV too high on average, and Al₂O₃'s and HfO₂'s on silicon 0.9 to 2.3 eV too high. Nine of the alloy channels weren't compared, SiGe among them. The channel's gap, which the barrier for electrons subtracts, is unchecked, as are the density, the permittivity and the bonds.", "properties": {}}, "caveats": ["The potential feels no long-range field, and it sets where the ions near the interface end up, and so the interface's dipole. Melting eight pairs again in r²SCAN moved their mean barriers by up to 0.7 eV, and the standard errors leave that out.", "A stack has a gap if r²SCAN gives it over 0.3 eV at its one k-point. The others are averaged in, and the mean is unsound if they are the majority.", "By our own rule, a cell is partly crystallised if its cations' strongest Bragg peak is over half a perfect crystal's. Glassy ones have 0.15 to 0.4 of it, and some lie between.", "The hybrid's gaps of these glasses can miss those of real films by about 2 eV either way. Silica's is 9.9 eV against a measured 8.9 (Afanas'ev and Stesmans, 2000)."], "against_photoemission": "This very pair wasn't compared. In the check's Ta₂O₅ on Si, the barrier for holes is 0.53 eV above one group's measured value. This design may miss by another amount.", "this_stack": {"electron_barrier_ev": 0.78, "hole_barrier_ev": 4.015, "r2scan_gap_at_one_k_point_ev": 0.9}, "mean_of_all_stacks": {"electron_barrier_ev": 0.893, "hole_barrier_ev": 3.902, "percent_with_a_gap": 90.0}, "partly_crystallised": false, "strongest_bragg_peak_of_the_cations": 0.266, "mean_atom_of_the_channel_faces": {"bonds_to_insulator_anions": 2.0, "bonds_to_insulator_cations": 0.0, "bonds_along_the_face": 0.0, "share_with_under_four_bonds": 0.0}, "largest_force_left_ev_angstrom": 0.109, "quench_ps": 13.8, "structure_from_learned_potential": {"lattice_angstrom": [[10.88, 0.0, 0.0], [0.0, 10.88, 0.0], [0.0, 0.0, 32.111]], "sites_fractional": [["Si", 0.0234, 0.0216, 0.4218], ["Si", 0.2453, 0.2216, 0.4209], ["Si", 0.026, 0.5398, 0.4281], ["Si", 0.2232, 0.7567, 0.4254], ["Si", 0.5324, 0.0309, 0.4191], ["Si", 0.7267, 0.2465, 0.4225], ["Si", 0.5197, 0.515, 0.4265], ["Si", 0.7206, 0.7353, 0.4315], ["Si", 0.1296, 0.3829, 0.3872], ["Si", 0.384, 0.1265, 0.3759], ["Si", 0.1177, 0.8774, 0.3776], ["Si", 0.3755, 0.6352, 0.3873], ["Si", 0.6236, 0.3843, 0.3788], ["Si", 0.8779, 0.1361, 0.3835], ["Si", 0.6328, 0.8753, 0.3823], ["Si", 0.8731, 0.634, 0.3856], ["Si", 0.0048, 0.258, 0.341], ["Si", 0.2513, 0.9995, 0.3375], ["Si", 0.9938, 0.7487, 0.3385], ["Si", 0.2557, 0.504, 0.3422], ["Si", 0.504, 0.2573, 0.3365], ["Si", 0.7572, 0.0027, 0.3402], ["Si", 0.4996, 0.7536, 0.3407], ["Si", 0.7569, 0.5053, 0.3396], ["Si", 0.125, 0.125, 0.2965], ["Si", 0.375, 0.375, 0.2965], ["Si", 0.125, 0.625, 0.2965], ["Si", 0.375, 0.875, 0.2965], ["Si", 0.625, 0.125, 0.2965], ["Si", 0.875, 0.375, 0.2965], ["Si", 0.625, 0.625, 0.2965], ["Si", 0.875, 0.875, 0.2965], ["Si", 0.0, 0.0, 0.2541], ["Si", 0.25, 0.25, 0.2541], ["Si", 0.0, 0.5, 0.2541], ["Si", 0.25, 0.75, 0.2541], ["Si", 0.5, 0.0, 0.2541], ["Si", 0.75, 0.25, 0.2541], ["Si", 0.5, 0.5, 0.2541], ["Si", 0.75, 0.75, 0.2541], ["Si", 0.125, 0.375, 0.2118], ["Si", 0.375, 0.125, 0.2118], ["Si", 0.125, 0.875, 0.2118], ["Si", 0.375, 0.625, 0.2118], ["Si", 0.625, 0.375, 0.2118], ["Si", 0.875, 0.125, 0.2118], ["Si", 0.625, 0.875, 0.2118], ["Si", 0.875, 0.625, 0.2118], ["Si", 0.0, 0.25, 0.1694], ["Si", 0.25, 0.0, 0.1694], ["Si", 0.0, 0.75, 0.1694], ["Si", 0.25, 0.5, 0.1694], ["Si", 0.5, 0.25, 0.1694], ["Si", 0.75, 0.0, 0.1694], ["Si", 0.5, 0.75, 0.1694], ["Si", 0.75, 0.5, 0.1694], ["Si", 0.125, 0.125, 0.1271], ["Si", 0.375, 0.375, 0.1271], ["Si", 0.125, 0.625, 0.1271], ["Si", 0.375, 0.875, 0.1271], ["Si", 0.625, 0.125, 0.1271], ["Si", 0.875, 0.375, 0.1271], ["Si", 0.625, 0.625, 0.1271], ["Si", 0.875, 0.875, 0.1271], ["Si", 0.9997, 0.0003, 0.0842], ["Si", 0.2508, 0.2456, 0.0837], ["Si", 0.0069, 0.4958, 0.0833], ["Si", 0.2435, 0.7516, 0.0838], ["Si", 0.5052, 0.9986, 0.0854], ["Si", 0.7432, 0.2524, 0.0862], ["Si", 0.4962, 0.507, 0.0851], ["Si", 0.7529, 0.7433, 0.0837], ["Si", 0.1201, 0.36, 0.0389], ["Si", 0.3905, 0.1293, 0.0431], ["Si", 0.1244, 0.8792, 0.0394], ["Si", 0.3629, 0.6212, 0.0416], ["Si", 0.6224, 0.3821, 0.0447], ["Si", 0.8578, 0.1177, 0.0455], ["Si", 0.6192, 0.865, 0.0429], ["Si", 0.8881, 0.6249, 0.0405], ["Si", 0.9565, 0.253, 0.0016], ["Si", 0.2788, 0.9909, 0.0034], ["Si", 0.9815, 0.7747, 0.9947], ["Si", 0.2696, 0.466, 0.9994], ["Si", 0.4934, 0.2756, 0.9985], ["Si", 0.7601, 0.9698, 0.0011], ["Si", 0.4642, 0.771, 0.0016], ["Si", 0.7749, 0.4764, 0.0043], ["O", 0.4295, 0.3655, 0.5594], ["O", 0.1161, 0.2099, 0.8038], ["O", 0.9813, 0.1332, 0.8765], ["O", 0.1195, 0.5852, 0.5997], ["O", 0.6652, 0.4364, 0.818], ["O", 0.1628, 0.6335, 0.8863], ["Ta", 0.9627, 0.1505, 0.8213], ["O", 0.5327, 0.7719, 0.7365], ["O", 0.1271, 0.3034, 0.9294], ["Ta", 0.0874, 0.8836, 0.6747], ["Ta", 0.0877, 0.7928, 0.895], ["O", 0.3081, 0.4667, 0.6435], ["Mg", 0.7368, 0.3423, 0.7706], ["O", 0.7585, 0.8019, 0.4728], ["O", 0.9602, 0.7952, 0.859], ["O", 0.9631, 0.4823, 0.4693], ["Ta", 0.3428, 0.3244, 0.608], ["O", 0.7586, 0.3516, 0.8957], ["O", 0.6842, 0.364, 0.5384], ["O", 0.2253, 0.875, 0.8643], ["Ta", 0.3365, 0.0809, 0.6699], ["O", 0.395, 0.4434, 0.8095], ["O", 0.7218, 0.5445, 0.9616], ["Mg", 0.2619, 0.6418, 0.6342], ["O", 0.4129, 0.0987, 0.5263], ["O", 0.6239, 0.6197, 0.4384], ["O", 0.5791, 0.0113, 0.7665], ["O", 0.7521, 0.5995, 0.8728], ["O", 0.7107, 0.7974, 0.9141], ["Ta", 0.2886, 0.4169, 0.7036], ["O", 0.0261, 0.7279, 0.9492], ["O", 0.3158, 0.303, 0.75], ["O", 0.4724, 0.4316, 0.4636], ["O", 0.6564, 0.5241, 0.6986], ["O", 0.5798, 0.2641, 0.7619], ["Ta", 0.8287, 0.4357, 0.5067], ["O", 0.3428, 0.1494, 0.6051], ["O", 0.2965, 0.2591, 0.67], ["O", 0.6972, 0.0151, 0.9572], ["O", 0.1787, 0.3294, 0.5867], ["O", 0.4567, 0.98, 0.4592], ["Ta", 0.146, 0.4621, 0.9041], ["O", 0.9715, 0.9831, 0.4669], ["Ta", 0.6315, 0.1758, 0.651], ["Ta", 0.4659, 0.0303, 0.5789], ["O", 0.1858, 0.7523, 0.6727], ["O", 0.9835, 0.4604, 0.8818], ["O", 0.2403, 0.3844, 0.8631], ["Mg", 0.5554, 0.7454, 0.602], ["O", 0.7746, 0.322, 0.4626], ["Ta", 0.0122, 0.9652, 0.5252], ["O", 0.9334, 0.0725, 0.5559], ["Ta", 0.6084, 0.4362, 0.5845], ["O", 0.5305, 0.3268, 0.6287], ["Ta", 0.5694, 0.8479, 0.7906], ["Ta", 0.5336, 0.6511, 0.6949], ["O", 0.9419, 0.407, 0.5509], ["Ta", 0.9021, 0.8527, 0.7583], ["O", 0.4857, 0.8709, 0.5653], ["Ta", 0.9849, 0.529, 0.7513], ["O", 0.8688, 0.873, 0.9889], ["O", 0.3142, 0.212, 0.4675], ["Ta", 0.3367, 0.0027, 0.8546], ["O", 0.4364, 0.6837, 0.6479], ["Mg", 0.7887, 0.7672, 0.8503], ["O", 0.908, 0.588, 0.6974], ["O", 0.5508, 0.5872, 0.5745], ["O", 0.9931, 0.7031, 0.7618], ["Ta", 0.2381, 0.3434, 0.8052], ["Ta", 0.7759, 0.8627, 0.6448], ["Ta", 0.4678, 0.1424, 0.7597], ["O", 0.5105, 0.1537, 0.6914], ["Ta", 0.8283, 0.4436, 0.856], ["O", 0.1555, 0.0989, 0.4364], ["O", 0.0525, 0.9227, 0.7292], ["O", 0.1344, 0.4767, 0.7114], ["O", 0.6067, 0.1206, 0.5922], ["O", 0.4602, 0.9916, 0.896], ["O", 0.1909, 0.0003, 0.527], ["O", 0.3706, 0.8805, 0.9854], ["O", 0.8227, 0.8604, 0.709], ["O", 0.8511, 0.2797, 0.8163], ["O", 0.9646, 0.1615, 0.9613], ["O", 0.2517, 0.8632, 0.4608], ["Mg", 0.7267, 0.2128, 0.9317], ["O", 0.523, 0.7093, 0.9592], ["O", 0.1794, 0.0167, 0.6549], ["O", 0.5732, 0.2356, 0.9599], ["O", 0.7333, 0.822, 0.5903], ["O", 0.2263, 0.0805, 0.9669], ["O", 0.2128, 0.5195, 0.9564], ["O", 0.7472, 0.2789, 0.6719], ["O", 0.6387, 0.8826, 0.8474], ["O", 0.381, 0.3715, 0.9868], ["O", 0.7755, 0.5859, 0.5184], ["O", 0.657, 0.745, 0.6612], ["O", 0.8707, 0.3896, 0.7316], ["O", 0.1284, 0.4577, 0.7877], ["Ta", 0.8127, 0.4569, 0.6767], ["O", 0.1278, 0.6467, 0.441], ["Ta", 0.6409, 0.6393, 0.923], ["O", 0.7399, 0.4779, 0.6203], ["O", 0.2301, 0.1173, 0.8796], ["O", 0.4387, 0.9739, 0.6391], ["O", 0.5384, 0.6736, 0.8107], ["O", 0.5168, 0.5516, 0.8918], ["Ta", 0.1083, 0.1231, 0.9251], ["Mg", 0.7917, 0.7617, 0.5311], ["Mg", 0.445, 0.2998, 0.5014], ["O", 0.0719, 0.951, 0.922], ["O", 0.96, 0.8139, 0.5396], ["O", 0.6243, 0.1408, 0.4365], ["O", 0.9517, 0.8568, 0.6393], ["O", 0.4048, 0.5377, 0.7171], ["O", 0.7211, 0.0234, 0.6546], ["O", 0.9162, 0.0064, 0.7928], ["Ta", 0.3013, 0.0276, 0.4828], ["O", 0.7581, 0.8004, 0.7885], ["O", 0.3358, 0.0493, 0.7264], ["O", 0.9617, 0.4018, 0.6442], ["O", 0.3773, 0.1414, 0.8119], ["Ta", 0.0465, 0.4368, 0.5961], ["Ta", 0.5258, 0.5218, 0.8334], ["Ta", 0.6334, 0.9654, 0.9011], ["O", 0.4166, 0.8972, 0.8122], ["O", 0.8896, 0.5143, 0.7992], ["O", 0.8567, 0.3601, 0.9858], ["O", 0.7078, 0.0991, 0.8819]]}, "structure_after_r2scan": {"lattice_angstrom": [[10.88, 0.0, 0.0], [0.0, 10.88, 0.0], [0.0, 0.0, 32.111]], "sites_fractional": [["Si", 0.0227, 0.0201, 0.4205], ["Si", 0.2432, 0.2228, 0.4192], ["Si", 0.0262, 0.5399, 0.426], ["Si", 0.2214, 0.7546, 0.423], ["Si", 0.5309, 0.0301, 0.4187], ["Si", 0.7245, 0.2451, 0.4215], ["Si", 0.521, 0.5164, 0.4259], ["Si", 0.7227, 0.7348, 0.4299], ["Si", 0.1285, 0.3833, 0.3863], ["Si", 0.3811, 0.1254, 0.3755], ["Si", 0.115, 0.8757, 0.3764], ["Si", 0.3759, 0.6352, 0.3872], ["Si", 0.6224, 0.384, 0.3786], ["Si", 0.8769, 0.1359, 0.3834], ["Si", 0.6317, 0.8753, 0.382], ["Si", 0.8724, 0.633, 0.3849], ["Si", 0.004, 0.2572, 0.3404], ["Si", 0.2497, 0.9982, 0.3369], ["Si", 0.9923, 0.7467, 0.3375], ["Si", 0.2563, 0.5046, 0.3416], ["Si", 0.504, 0.2562, 0.3364], ["Si", 0.7565, 0.0021, 0.3399], ["Si", 0.4992, 0.7532, 0.3403], ["Si", 0.756, 0.5041, 0.3391], ["Si", 0.125, 0.125, 0.2965], ["Si", 0.375, 0.375, 0.2965], ["Si", 0.125, 0.625, 0.2965], ["Si", 0.375, 0.875, 0.2965], ["Si", 0.625, 0.125, 0.2965], ["Si", 0.875, 0.375, 0.2965], ["Si", 0.625, 0.625, 0.2965], ["Si", 0.875, 0.875, 0.2965], ["Si", 0.0, 0.0, 0.2541], ["Si", 0.25, 0.25, 0.2541], ["Si", 0.0, 0.5, 0.2541], ["Si", 0.25, 0.75, 0.2541], ["Si", 0.5, 0.0, 0.2541], ["Si", 0.75, 0.25, 0.2541], ["Si", 0.5, 0.5, 0.2541], ["Si", 0.75, 0.75, 0.2541], ["Si", 0.125, 0.375, 0.2118], ["Si", 0.375, 0.125, 0.2118], ["Si", 0.125, 0.875, 0.2118], ["Si", 0.375, 0.625, 0.2118], ["Si", 0.625, 0.375, 0.2118], ["Si", 0.875, 0.125, 0.2118], ["Si", 0.625, 0.875, 0.2118], ["Si", 0.875, 0.625, 0.2118], ["Si", 0.0, 0.25, 0.1694], ["Si", 0.25, 0.0, 0.1694], ["Si", 0.0, 0.75, 0.1694], ["Si", 0.25, 0.5, 0.1694], ["Si", 0.5, 0.25, 0.1694], ["Si", 0.75, 0.0, 0.1694], ["Si", 0.5, 0.75, 0.1694], ["Si", 0.75, 0.5, 0.1694], ["Si", 0.125, 0.125, 0.1271], ["Si", 0.375, 0.375, 0.1271], ["Si", 0.125, 0.625, 0.1271], ["Si", 0.375, 0.875, 0.1271], ["Si", 0.625, 0.125, 0.1271], ["Si", 0.875, 0.375, 0.1271], ["Si", 0.625, 0.625, 0.1271], ["Si", 0.875, 0.875, 0.1271], ["Si", 0.9994, 0.9999, 0.0843], ["Si", 0.2517, 0.2453, 0.0838], ["Si", 0.0071, 0.4954, 0.0834], ["Si", 0.2444, 0.7506, 0.0838], ["Si", 0.5052, 0.9984, 0.0856], ["Si", 0.7445, 0.251, 0.0862], ["Si", 0.4968, 0.5062, 0.0851], ["Si", 0.7529, 0.7435, 0.0838], ["Si", 0.1212, 0.3594, 0.0388], ["Si", 0.3918, 0.1295, 0.0432], ["Si", 0.1242, 0.8787, 0.0398], ["Si", 0.3632, 0.6199, 0.0411], ["Si", 0.6231, 0.3808, 0.0449], ["Si", 0.8579, 0.116, 0.0448], ["Si", 0.6189, 0.8643, 0.0427], ["Si", 0.8882, 0.6253, 0.0405], ["Si", 0.9579, 0.2529, 0.0018], ["Si", 0.2784, 0.9911, 0.0048], ["Si", 0.9828, 0.7739, 0.9954], ["Si", 0.2715, 0.463, 0.9992], ["Si", 0.496, 0.2741, 0.9987], ["Si", 0.7605, 0.9665, 0.001], ["Si", 0.463, 0.7714, 0.0018], ["Si", 0.7753, 0.4761, 0.0053], ["O", 0.4265, 0.3577, 0.5573], ["O", 0.1227, 0.1943, 0.8039], ["O", 0.989, 0.119, 0.8757], ["O", 0.1248, 0.572, 0.5954], ["O", 0.6685, 0.4254, 0.82], ["O", 0.1721, 0.6353, 0.886], ["Ta", 0.9678, 0.1375, 0.8207], ["O", 0.5363, 0.7609, 0.7357], ["O", 0.1299, 0.303, 0.9266], ["Ta", 0.0975, 0.8626, 0.6732], ["Ta", 0.0899, 0.7902, 0.8955], ["O", 0.3118, 0.4538, 0.641], ["Mg", 0.7496, 0.338, 0.7727], ["O", 0.7627, 0.801, 0.4715], ["O", 0.9595, 0.7903, 0.8609], ["O", 0.9602, 0.4848, 0.4674], ["Ta", 0.3408, 0.3105, 0.6052], ["O", 0.772, 0.3421, 0.8967], ["O", 0.6824, 0.3628, 0.5366], ["O", 0.2222, 0.8773, 0.8614], ["Ta", 0.3483, 0.0752, 0.6706], ["O", 0.4017, 0.4314, 0.8088], ["O", 0.7194, 0.5415, 0.9621], ["Mg", 0.2676, 0.6276, 0.6301], ["O", 0.4251, 0.1027, 0.5222], ["O", 0.6263, 0.6194, 0.4384], ["O", 0.5832, 0.0026, 0.7648], ["O", 0.7513, 0.5914, 0.8729], ["O", 0.7078, 0.7916, 0.9124], ["Ta", 0.293, 0.4073, 0.7016], ["O", 0.0291, 0.7262, 0.9497], ["O", 0.3231, 0.2953, 0.7479], ["O", 0.4759, 0.434, 0.4639], ["O", 0.6583, 0.5162, 0.6971], ["O", 0.5944, 0.2536, 0.7656], ["Ta", 0.8293, 0.4359, 0.5045], ["O", 0.342, 0.134, 0.6018], ["O", 0.295, 0.2465, 0.6678], ["O", 0.6976, 0.0101, 0.9564], ["O", 0.1761, 0.3134, 0.5853], ["O", 0.4618, 0.9711, 0.4595], ["Ta", 0.1511, 0.4627, 0.9028], ["O", 0.9739, 0.9835, 0.4664], ["Ta", 0.6275, 0.1592, 0.6493], ["Ta", 0.4737, 0.0368, 0.5742], ["O", 0.1822, 0.7224, 0.6714], ["O", 0.9883, 0.4659, 0.8806], ["O", 0.2426, 0.3827, 0.8609], ["Mg", 0.5584, 0.7413, 0.6005], ["O", 0.7738, 0.3189, 0.4621], ["Ta", 0.0232, 0.9681, 0.5236], ["O", 0.9493, 0.0796, 0.5538], ["Ta", 0.6043, 0.4275, 0.5828], ["O", 0.5265, 0.3132, 0.6264], ["Ta", 0.5721, 0.84, 0.7903], ["Ta", 0.5373, 0.6444, 0.6931], ["O", 0.9436, 0.3998, 0.5478], ["Ta", 0.9061, 0.8398, 0.7574], ["O", 0.4744, 0.872, 0.569], ["Ta", 0.9864, 0.5133, 0.7491], ["O", 0.8701, 0.8718, 0.9875], ["O", 0.3139, 0.2131, 0.4655], ["Ta", 0.3369, 0.001, 0.8533], ["O", 0.4379, 0.6807, 0.6466], ["Mg", 0.7887, 0.7603, 0.8506], ["O", 0.9071, 0.5727, 0.6967], ["O", 0.5474, 0.58, 0.5748], ["O", 0.994, 0.687, 0.7609], ["Ta", 0.245, 0.3285, 0.8047], ["Ta", 0.7823, 0.855, 0.6433], ["Ta", 0.4779, 0.1389, 0.7589], ["O", 0.5129, 0.1658, 0.6948], ["Ta", 0.8321, 0.4375, 0.8566], ["O", 0.1568, 0.0968, 0.435], ["O", 0.0603, 0.9021, 0.7272], ["O", 0.1385, 0.4646, 0.7098], ["O", 0.6187, 0.1213, 0.5882], ["O", 0.4618, 0.9844, 0.894], ["O", 0.2027, 0.0012, 0.5245], ["O", 0.3694, 0.8813, 0.9855], ["O", 0.826, 0.8477, 0.7082], ["O", 0.8607, 0.2705, 0.8176], ["O", 0.9663, 0.1647, 0.9602], ["O", 0.2513, 0.8617, 0.4586], ["Mg", 0.7295, 0.205, 0.9326], ["O", 0.5202, 0.7094, 0.9586], ["O", 0.207, 0.984, 0.6536], ["O", 0.5757, 0.2345, 0.9597], ["O", 0.736, 0.8181, 0.5888], ["O", 0.2248, 0.0837, 0.9688], ["O", 0.2156, 0.5161, 0.9557], ["O", 0.7439, 0.2658, 0.6686], ["O", 0.6445, 0.8817, 0.8453], ["O", 0.3834, 0.3697, 0.9863], ["O", 0.7785, 0.5852, 0.5195], ["O", 0.661, 0.738, 0.6595], ["O", 0.8749, 0.3728, 0.7291], ["O", 0.1309, 0.4371, 0.7855], ["Ta", 0.8116, 0.4414, 0.6745], ["O", 0.1273, 0.646, 0.4405], ["Ta", 0.637, 0.6345, 0.9235], ["O", 0.7353, 0.4665, 0.6194], ["O", 0.2392, 0.1162, 0.8814], ["O", 0.4831, 0.004, 0.6414], ["O", 0.5436, 0.6658, 0.8108], ["O", 0.5161, 0.5436, 0.8917], ["Ta", 0.1119, 0.1225, 0.9256], ["Mg", 0.8022, 0.7616, 0.5285], ["Mg", 0.4481, 0.2951, 0.498], ["O", 0.0827, 0.9477, 0.9226], ["O", 0.9679, 0.8191, 0.5401], ["O", 0.6199, 0.142, 0.4366], ["O", 0.9581, 0.8483, 0.6383], ["O", 0.4075, 0.5298, 0.7142], ["O", 0.7313, 0.0158, 0.6535], ["O", 0.9217, 0.9947, 0.7906], ["Ta", 0.3037, 0.0254, 0.4778], ["O", 0.7628, 0.7888, 0.7879], ["O", 0.3454, 0.0376, 0.726], ["O", 0.9604, 0.396, 0.6414], ["O", 0.3769, 0.139, 0.8102], ["Ta", 0.0471, 0.426, 0.593], ["Ta", 0.5291, 0.5134, 0.8335], ["Ta", 0.6349, 0.9615, 0.9001], ["O", 0.422, 0.8904, 0.8119], ["O", 0.8885, 0.4977, 0.7968], ["O", 0.8602, 0.3622, 0.9867], ["O", 0.7091, 0.0955, 0.8812]]}, "definitions": "The barrier for holes is the channel's valence edge less the insulator's, and that for electrons is the insulator's conduction edge less the channel's. By our own rule, the glass's valence edge passes over one filled level for every 20 anions, which in oxides usually puts it 0.2 to 0.7 eV under the highest, and with nitrogen can put it further. Its conduction edge passes over up to as many empty levels that are spread over fewer than ten atoms.", "run_times": ["r²SCAN and HSE06 on the channel's crystal in our DFT code (8 atoms): 26 s on 16 vCPUs (Intel Xeon).", "melt, quench and vibrations of the glass with PET-MAD, 6 runs (96 atoms): 1,979 to 2,067 s each on 4 vCPUs (AMD EPYC).", "r²SCAN relaxation of the glass in our DFT code, 6 runs (96 atoms): 147 to 316 s each on 16 vCPUs (AMD EPYC).", "levels of the glass in our DFT code, once with HSE06 and twice with dielectric-dependent PBE0, 6 runs (96 atoms): 260 to 437 s each on 16 vCPUs (AMD EPYC, Intel Xeon).", "melt and quench of the insulator on the channel with PET-MAD, 10 runs (216 atoms): 671 to 1,313 s each on 16 vCPUs (AMD EPYC).", "r²SCAN relaxation of the stack in our DFT code, 10 runs (216 atoms): 101 to 351 s each on 16 vCPUs (AMD EPYC, Intel Xeon)."]}